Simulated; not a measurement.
{"formula": "Y4AuS2", "space_group": "Cmcm", "property": "electric field gradients and quadrupole couplings", "method": {"name": "r²SCAN", "program": "dft", "known_error": "These runs use's own PAW data, which differ from the ground state's."}, "notes": ["The gradients are for atoms at rest. Vzz is the tensor's principal value of largest size. A coupling is the size of eQVzz/h, for the isotope's tabulated quadrupole moment Q (Stone, IAEA, INDC(NDS)-0833, 2021). A site's number counts its element's sites in the structure's order.", "Spin–orbit coupling is left out, which can move the gradients at and beside Au. In our tests it moved some heavy elements' by next to nothing, and Bi's in Bi₂Se₃ by over half."], "caution": "Some of these results are doubtful; see the notes after them.", "structure": {"cell": {"a": 3.883, "b": 12.815, "c": 13.61}, "sites": [["Y", "4a", 0, 0, 0], ["Y", "4c", 0, 0.4406, 0.25], ["Y", "8f", 0, 0.2749, 0.6215], ["Au", "4c", 0, 0.1121, 0.25], ["S", "8f", 0, 0.363, 0.0598]], "relaxed_in": "r²SCAN", "starting_structure": "a calculated one from the Alexandria database"}, "values": {"sites": {"Y1": {"Vzz_1e21_V_per_m2": 1.86, "asymmetry": 0.12}, "Y2": {"Vzz_1e21_V_per_m2": 1.87, "asymmetry": 0.38}, "Y3": {"Vzz_1e21_V_per_m2": -3.18, "asymmetry": 0.56}, "Au": {"Vzz_1e21_V_per_m2": -22.6, "asymmetry": 0.79, "Vzz_axis": "along c", "isotope": "197Au", "quadrupole_coupling_size_MHz": 298, "highest_NQR_line_MHz": 164}, "S": {"Vzz_1e21_V_per_m2": -0.37, "asymmetry": 0.65, "isotope": "33S", "quadrupole_coupling_size_MHz": 0.613, "highest_NQR_line_MHz": 0.328}}}, "ground_state": {"method": "r²SCAN", "program": "dft", "energy_above_hull_meV_per_atom": 2, "magnetic_order": "none"}, "notes_on_the_results": {"notes": ["By Löwdin's projections in the DFT code, Au's d orbitals hold 9.53 electrons, and dxy + dx²−y² − (dxz + dyz)/2 − dz² is −0.01, with z along the axis of Vzz. These counts move charge from anions to cations, so they compare only between sites with like neighbours, and to about 0.03 electron. A positive imbalance makes Vzz more positive, but uneven p orbitals, which aren't counted, often outweigh it.", "The gradient at Au is less sure than the known error says. Those of linear gold(I) were 11 to 38% too small, and those of square-planar gold(III) up to 1.9 mm/s off, most of all where the measured one is near zero.", "At Y1, Y2, Y3 and S, a coarser mesh of k-points may change the gradient by up to a quarter, or by 0.04 × 10²¹ V/m² where it is small."]}, "run_times": {"this_property": ["r²SCAN single point with electric field gradients (14 atoms, 640 k-points): 2.8 min on 4 vCPUs (Intel Xeon).", "r²SCAN single point with electric field gradients on a coarser k-mesh as a check (14 atoms, 324 k-points): 97 s on 4 vCPUs (Intel Xeon).", "r²SCAN single point (14 atoms, 324 k-points): 17 s on 16 vCPUs (AMD EPYC).", "Together these used 22 vCPU-minutes."]}}